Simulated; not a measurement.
{"formula": "BaCuCrSe3", "space_group": "P2_1/m", "property": "magnetic ordering temperature, exchange couplings and magnons", "method": {"name": "r²SCAN fit to collinear orders' energies, with a classical Monte Carlo", "program": "The DFT code and UppASD 6.0.2", "known_error": "On insulators in our tests, it came within a quarter of the measured ordering temperature for 8 of 17, and was mostly too high."}, "notes": ["These values belong to the calculated collinear order, which may well not be the real one, and another order would have others.", "The couplings are from the energies of collinear orders, with the relaxed crystal held. 12 runs were made, in cells of up to 24 atoms. The k-meshes have 36 to 72 points.", "The model leaves out anisotropy, which can hold a collinear order against a small gain.", "The Curie–Weiss temperature is much rougher than an ordering temperature, and can have the wrong sign where couplings compete.", "A coupling's neighbours are the number of such pairs that an atom of its first site has, on average.", "With the same couplings, quantum spins S would have mean-field and Curie–Weiss temperatures (S + 1)/S times as large as these classical ones.", "For Cr, Mn, Fe and Ni, r²SCAN's couplings are about 1.2 to 2.2 times too strong (judging by Alaei et al., arXiv:2504.15764). Classical spins order too low, which partly hides that in the temperature.", "The remaining notes are on the crystal's structure and ground state.", "r²SCAN can choose the wrong magnetic order, or give one to a crystal that really has none."], "caution": "Some of these results are doubtful; see the notes after them.", "structure": {"cell": {"a": 8.128, "b": 3.98, "c": 9.095, "beta": 107.73}, "sites": [["Ba", "2e", 0.2109, 0.25, 0.2603], ["Cu", "2e", 0.0742, 0.25, 0.5864], ["Cr", "2e", 0.6707, 0.25, 0.149], ["Se", "2e", 0.1244, 0.25, 0.866], ["Se", "2e", 0.5369, 0.25, 0.858], ["Se", "2e", 0.7575, 0.25, 0.4471]], "relaxed_in": "r²SCAN", "starting_structure": "a calculated one from the Alexandria database"}, "values": {"neel_temperature_K": null, "mean_field_temperature_K": null, "curie_weiss_temperature_K": 215, "model_keeps_the_order": false, "magnon_bandwidth_meV": null, "mean_spins_with_what_they_induce_μB": {"Cr": 3.0}, "chief_couplings": [{"pair": "Cr–Cr", "distance_Å": 3.8, "neighbours": 2, "spins": "parallel", "J_meV": 13.0}, {"pair": "Cr–Cr", "distance_Å": 3.98, "neighbours": 2, "spins": "parallel", "J_meV": 16.0}, {"pair": "Cr–Cr", "distance_Å": 6.98, "neighbours": 2, "spins": "opposed", "J_meV": 0.32}, {"pair": "Cr–Cr", "distance_Å": 7.25, "neighbours": 2, "spins": "opposed", "J_meV": -1.6}]}, "ground_state": {"method": "r²SCAN", "program": "dft", "energy_above_hull_meV_per_atom": 17, "magnetic_order": "antiferromagnetic"}, "notes_on_the_results": {"notes": ["They are fitted to E = −Σ J e·e over pairs of unit vectors, so a positive J favours parallel spins. There are 4 couplings, out to 7.2 Å, which take in those of longer bonds. The fit has no separate term for one bond within that reach, at 6.79 Å, so its coupling is either missing or taken in by others. The fit misses the energies by 0.27 meV per spin, where those energies span 46 meV per spin.", "All of one atom's couplings add up to: Cr +60.5 meV. In such a sum each counts as positive where it favours this order. In the model, parallel spins lie 2.5 meV per spin above this order, with the structure held.", "Cooled in UppASD, the model ends in another collinear order, 0.63 meV per spin below this order. That gain is 2.0% of the cooled state's energy. In that state the Cr–Cr pairs at 6.98 Å that are opposed in this order have a mean cosine of +1.00.", "In a classical Monte Carlo (UppASD) the cooled state orders at 101 K, against 239 K in mean field. Since that state isn't the collinear order that was calculated, neither of its temperatures is given as a value. In one direction its order has next to no stiffness, since its layers or chains are hardly coupled or since couplings cancel, and a lone layer or chain of such spins never quite orders. So the Monte Carlo's figure is only an estimate: the temperature at which the order spreads across the finite sample that was simulated, or across one of its layers. Whether and where the real crystal orders would depend on its anisotropy and on quantum fluctuations, which are left out.", "The remaining notes are on the crystal's structure and ground state.", "Without a U, the gap in r²SCAN of a compound with moments on an open d shell can be several times too narrow."]}, "run_times": {"this_property": ["r²SCAN single point, 10 runs (24 atoms, spin-polarised): from 16 s to 29 s (both of those: 36 k-points) on 16 vCPUs (AMD EPYC), summing to 4.0 min.", "r²SCAN single point, 2 runs (12 atoms, 72 k-points, spin-polarised): 17 to 43 s each on 4 vCPUs (AMD EPYC).", "UppASD, classical Heisenberg Monte Carlo temperature scan with the model's ground state (4 spins and 16 couplings per cell, supercells of some thousands of spins): 24 s on 16 vCPUs (Intel Xeon).", "Together these used 74 vCPU-minutes."]}}